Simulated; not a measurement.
{"material": "MgEr on α-Ga₂O₃(11-20)", "family": "contacts to zinc oxide and gallium oxide", "design": {"semiconductor": "alpha-Ga2O3", "face": "(11-20)", "contact": "MgEr"}, "name": "MgEr on α-Ga₂O₃(11-20)", "semiconductor": "alpha-Ga2O3", "semiconductor_face": "(11-20)", "contact": "MgEr", "contact_structure": "relaxed from COD 1524576", "contact_space_group": "Pm-3m", "spin": "none, so any magnetic order is left out", "terminating_element": null, "segregated_element": null, "method": "Periodic cells of alternating semiconductor and contact, each with two interfaces and its own orientation of the contact, which takes the strain. The learned potential PET-MAD chose each cell's endings and arrangement. Our DFT code then relaxed all but the semiconductor's middle in r²SCAN (PAW, 480 eV). A barrier joins r²SCAN's Fermi level to the bulk's HSE06 band edges through the electrostatic potential in that middle, with spin–orbit coupling in the valence edge. It and the interface energy are means of the cell's two interfaces. The interface energy is against the bulk semiconductor and the strained contact, whose strain energy is the learned potential's, at the chemical potentials given, which are in the middle of any range that is left free, and against the pure element for any added atoms. That with no reservoir has each cell at the potentials that favour it least, of those that the two crystals allow. A relaxation has settled once its forces are under 0.12 eV/Å and the next step promises under 0.03 eV, or once they are under 0.35 eV/Å and two steps have gained under 0.03 eV.", "check_against_measurements": {"summary": "This method failed its comparison with measurements on such contacts. Against published electron barriers of 28 contacts on ZnO and β-Ga₂O₃, it was 0.57 eV off (root mean square), and 0.28 eV too low on average. The difference between two contacts was 0.75 eV off, which is worse than the 0.25 eV of predicting none, as it makes barriers vary with the metal far more than measured ones do. Compounds and interface energies are unchecked. That comparison came before the search was made to favour stoichiometric faces, and a rerun of most of its cases was still worse than predicting none. The calculated gaps of ZnO and β-Ga₂O₃ are only 2.50 and 4.19 eV, against a measured 3.35 (as quoted in Allen's thesis, University of Canterbury, 2008) and 4.88 (as quoted by Mock et al., Physical Review B 96, 245205, 2017), so hole barriers are probably too low. So these values are this method's, and aren't known to be a real contact's.", "properties": {}}, "known_limit": "Where our DFT code holds a lanthanide's 4f shell in the core, it uses pslibrary's PAW files with an added f projector. That projector was set by agreement with VASP, so a repeat in VASP isn't wholly independent.", "notes": ["the 4f electrons of Er are held in the core, as for a trivalent atom", "every interface is clean and at 0 K; the search lets the outer 3 to 4 Å of each crystal mix, which for a reactive metal can take up most or all of the contact, as that may be only 11 Å thick", "the search is short and can miss the lowest arrangement, and the barriers have no image lowering or band bending", "the k-mesh is shifted to leave out the zone's centre, so states at a band's very edge aren't sampled; a negative barrier means that the Fermi level lies in the band, and its size is rough", "VASP supplied the band edges' small steps from the k-mesh to the true extrema, and the spin–orbit shift", "the learned potential was given Y in place of Er", "in choosing the cells, any more or less O than a stoichiometric face has was priced at whichever end of the semiconductor's range of chemical potentials favours it least"], "caution": "Some of these results are doubtful; see the notes after them.", "electron_barrier_eV": 0.08, "hole_barrier_eV": 4.54, "hse06_band_gap_eV": 4.62, "interface_energy_J_per_m2": -7.16, "interface_energy_with_no_reservoir_J_per_m2": -4.81, "values_are": "means over the cells", "cells_without_a_result": 0, "barrier_standard_error_eV": 0.31, "barrier_standard_error_is": "from the difference between a cell's two interfaces", "chemical_potentials_against_the_elements_eV": {"Ga": -2.59, "O": -1.72, "Mg": -0.09, "Er": -0.09}, "cells": [{"contact_face": "(110)", "contact_strains_percent": [3.1, -6.3], "area_angstrom2": 38.7, "formula": "Er13Ga33Mg11O56", "electron_barrier_eV": 0.08, "hole_barrier_eV": 4.54, "interface_energy_J_per_m2": -7.16, "rough_electron_barriers_at_the_semiconductors_upper_and_lower_faces_from_the_field_in_its_middle_eV": [0.39, -0.23], "k_mesh": [6, 4, 1], "largest_force_eV_per_angstrom": 0.098, "relaxation_settled": true, "thickest_mixed_layer_angstrom": 2.8, "contact_atoms": 24, "contact_atoms_over_3.6_angstrom_from_the_semiconductors": 9, "structure_from_the_learned_potential": {"lattice_angstrom": [[5.325, 0.0, 0.0], [0.659, 7.264, 0.0], [-1.326, -0.059, 38.292]], "species": ["Mg", "Mg", "Er", "Er", "O", "O", "Er", "O", "Er", "Mg", "Mg", "O", "O", "O", "O", "O", "Ga", "Ga", "Ga", "Ga", "O", "O", "O", "O", "O", "O", "Ga", "Ga", "Ga", "Ga", "O", "O", "O", "O", "O", "O", "Ga", "Ga", "Ga", "Ga", "O", "O", "O", "O", "O", "O", "Ga", "Ga", "Ga", "Ga", "O", "O", "O", "O", "O", "O", "Ga", "Ga", "Ga", "Ga", "O", "O", "O", "O", "O", "O", "Ga", "Ga", "Ga", "Ga", "O", "O", "O", "O", "O", "O", "Ga", "Ga", "Ga", "Ga", "O", "O", "O", "O", "O", "O", "Ga", "Ga", "Ga", "Ga", "Ga", "Er", "O", "Mg", "O", "O", "Er", "Er", "O", "O", "O", "Er", "Er", "Mg", "Mg", "Er", "Mg", "Er", "Mg", "Er", "Mg", "Er", "Mg"], "cartesian_positions_angstrom": [[1.319, 2.459, -14.87], [1.694, 5.927, -14.852], [3.847, 0.532, -14.383], [4.287, 4.311, -14.131], [5.763, 5.941, -12.84], [3.381, 0.731, -12.253], [1.156, 0.553, -12.037], [3.746, 4.179, -11.955], [1.509, 4.303, -11.676], [4.27, 6.171, -11.351], [3.996, 2.353, -11.304], [0.568, 2.264, -10.928], [2.397, 6.216, -10.715], [2.99, 1.947, -9.713], [5.146, 6.608, -9.622], [1.012, 4.333, -9.476], [1.688, 6.188, -8.939], [1.425, 2.53, -8.849], [4.226, 0.991, -8.666], [4.72, 4.679, -8.492], [0.873, 0.726, -8.181], [4.802, 2.862, -7.975], [3.105, 5.41, -7.916], [0.474, 5.535, -7.186], [2.105, 2.911, -7.057], [3.478, 0.675, -7.0], [1.594, 1.068, -6.288], [1.941, 4.677, -6.258], [3.984, 2.577, -6.217], [4.316, 6.24, -6.151], [3.849, 4.37, -5.533], [2.424, 6.552, -5.54], [5.467, 1.796, -5.308], [2.818, 1.816, -4.758], [1.185, 4.336, -4.538], [5.11, 6.556, -4.489], [1.357, 2.582, -3.738], [4.298, 1.05, -3.738], [4.627, 4.682, -3.738], [1.687, 6.214, -3.738], [0.873, 0.713, -2.982], [4.781, 2.919, -2.982], [3.157, 5.448, -2.76], [5.819, 5.448, -2.225], [3.536, 0.713, -2.003], [2.119, 2.919, -2.003], [4.349, 6.214, -1.246], [1.965, 4.682, -1.246], [1.635, 1.05, -1.246], [4.019, 2.582, -1.246], [3.865, 4.345, -0.489], [2.449, 6.551, -0.489], [5.49, 1.816, -0.267], [2.827, 1.816, 0.267], [1.203, 4.345, 0.489], [5.111, 6.551, 0.489], [1.357, 2.582, 1.246], [4.298, 1.05, 1.246], [4.627, 4.682, 1.246], [1.687, 6.214, 1.246], [0.873, 0.713, 2.003], [4.781, 2.919, 2.003], [3.157, 5.448, 2.225], [0.494, 5.448, 2.76], [3.536, 0.713, 2.982], [2.119, 2.919, 2.982], [4.349, 6.214, 3.738], [1.965, 4.682, 3.738], [1.635, 1.05, 3.738], [4.019, 2.582, 3.738], [3.851, 4.349, 4.531], [2.453, 6.558, 4.5], [5.483, 1.802, 4.737], [2.815, 1.821, 5.298], [1.171, 4.354, 5.501], [5.098, 6.545, 5.525], [4.296, 1.049, 6.218], [1.676, 6.189, 6.187], [1.334, 2.6, 6.218], [4.567, 4.739, 6.294], [4.775, 2.923, 6.956], [0.897, 0.698, 6.974], [3.057, 5.405, 7.224], [5.748, 5.4, 7.876], [3.632, 0.724, 8.059], [2.108, 2.856, 8.123], [1.753, 0.925, 8.623], [4.138, 2.608, 8.706], [2.038, 4.718, 8.686], [4.932, 6.503, 9.232], [2.331, 6.48, 10.47], [5.259, 2.45, 11.383], [2.057, 2.632, 11.855], [5.316, 6.255, 12.237], [4.901, 4.274, 12.436], [4.443, 0.916, 12.655], [2.655, 4.572, 12.664], [2.216, 0.79, 13.086], [1.364, 6.083, 13.868], [4.003, 6.161, 14.022], [0.798, 2.225, 14.427], [5.273, 4.264, 14.75], [4.843, 0.525, 14.992], [2.708, 5.934, 15.623], [2.373, 2.512, 15.763], [2.902, 4.177, 18.396], [0.064, 2.343, 17.938], [2.562, 0.512, 18.424], [0.379, 5.925, 17.83], [0.236, 4.149, 20.702], [2.752, 2.413, 21.272], [-0.101, 0.494, 20.776], [3.074, 5.884, 21.26]]}, "structure_relaxed_in_r2scan": {"lattice_angstrom": [[5.325, 0.0, 0.0], [0.659, 7.264, 0.0], [-1.242, -0.083, 38.022]], "species": ["Mg", "Mg", "Er", "Er", "O", "O", "Er", "O", "Er", "Mg", "Mg", "O", "O", "O", "O", "O", "Ga", "Ga", "Ga", "Ga", "O", "O", "O", "O", "O", "O", "Ga", "Ga", "Ga", "Ga", "O", "O", "O", "O", "O", "O", "Ga", "Ga", "Ga", "Ga", "O", "O", "O", "O", "O", "O", "Ga", "Ga", "Ga", "Ga", "O", "O", "O", "O", "O", "O", "Ga", "Ga", "Ga", "Ga", "O", "O", "O", "O", "O", "O", "Ga", "Ga", "Ga", "Ga", "O", "O", "O", "O", "O", "O", "Ga", "Ga", "Ga", "Ga", "O", "O", "O", "O", "O", "O", "Ga", "Ga", "Ga", "Ga", "Ga", "Er", "O", "Mg", "O", "O", "Er", "Er", "O", "O", "O", "Er", "Er", "Mg", "Mg", "Er", "Mg", "Er", "Mg", "Er", "Mg", "Er", "Mg"], "cartesian_positions_angstrom": [[1.318, 2.51, -14.768], [1.675, 5.943, -14.737], [3.83, 0.575, -14.327], [4.265, 4.324, -14.026], [5.809, 5.959, -12.746], [3.38, 0.743, -12.241], [1.189, 0.57, -12.042], [3.752, 4.204, -11.88], [1.546, 4.355, -11.641], [4.28, 6.197, -11.348], [4.035, 2.357, -11.304], [0.592, 2.194, -10.778], [2.408, 6.268, -10.681], [3.035, 1.912, -9.696], [5.136, 6.55, -9.555], [1.092, 4.332, -9.453], [1.728, 6.184, -8.934], [1.431, 2.497, -8.914], [4.246, 0.977, -8.652], [4.748, 4.695, -8.518], [0.878, 0.71, -8.146], [4.812, 2.881, -7.956], [3.125, 5.424, -7.835], [0.465, 5.503, -7.142], [2.109, 2.893, -7.042], [3.498, 0.68, -6.968], [1.592, 1.072, -6.3], [1.935, 4.66, -6.269], [3.987, 2.583, -6.233], [4.302, 6.225, -6.159], [3.834, 4.359, -5.488], [2.422, 6.564, -5.506], [5.472, 1.804, -5.278], [2.822, 1.821, -4.726], [1.189, 4.342, -4.511], [5.1, 6.55, -4.468], [1.357, 2.582, -3.738], [4.298, 1.05, -3.738], [4.627, 4.682, -3.738], [1.687, 6.214, -3.738], [0.873, 0.713, -2.982], [4.781, 2.919, -2.982], [3.157, 5.448, -2.76], [5.819, 5.448, -2.225], [3.536, 0.713, -2.003], [2.119, 2.919, -2.003], [4.349, 6.214, -1.246], [1.965, 4.682, -1.246], [1.635, 1.05, -1.246], [4.019, 2.582, -1.246], [3.865, 4.345, -0.489], [2.449, 6.551, -0.489], [5.49, 1.816, -0.267], [2.827, 1.816, 0.267], [1.203, 4.345, 0.489], [5.111, 6.551, 0.489], [1.357, 2.582, 1.246], [4.298, 1.05, 1.246], [4.627, 4.682, 1.246], [1.687, 6.214, 1.246], [0.873, 0.713, 2.003], [4.781, 2.919, 2.003], [3.157, 5.448, 2.225], [0.494, 5.448, 2.76], [3.536, 0.713, 2.982], [2.119, 2.919, 2.982], [4.349, 6.214, 3.738], [1.965, 4.682, 3.738], [1.635, 1.05, 3.738], [4.019, 2.582, 3.738], [3.86, 4.355, 4.502], [2.445, 6.554, 4.479], [5.487, 1.806, 4.708], [2.828, 1.823, 5.269], [1.176, 4.345, 5.462], [5.1, 6.558, 5.489], [4.309, 1.054, 6.231], [1.666, 6.185, 6.198], [1.354, 2.604, 6.238], [4.583, 4.74, 6.297], [4.799, 2.926, 6.949], [0.921, 0.704, 6.947], [3.063, 5.394, 7.178], [5.769, 5.426, 7.8], [3.662, 0.736, 8.043], [2.124, 2.867, 8.082], [1.765, 0.926, 8.644], [4.168, 2.583, 8.722], [2.051, 4.729, 8.675], [4.947, 6.476, 9.277], [2.348, 6.456, 10.462], [5.318, 2.433, 11.454], [2.092, 2.635, 11.858], [5.34, 6.204, 12.21], [4.866, 4.242, 12.406], [4.46, 0.86, 12.58], [2.698, 4.554, 12.703], [2.303, 0.828, 13.063], [1.337, 6.004, 13.855], [3.995, 6.138, 13.942], [0.763, 2.231, 14.286], [5.279, 4.245, 14.712], [4.868, 0.53, 14.893], [2.741, 5.982, 15.558], [2.359, 2.449, 15.675], [2.798, 4.188, 18.299], [-0.012, 2.376, 17.817], [2.472, 0.529, 18.316], [0.286, 5.957, 17.753], [0.123, 4.174, 20.554], [2.66, 2.458, 21.135], [-0.2, 0.516, 20.641], [2.967, 5.9, 21.089]]}}], "notes_on_the_results": {"notes": ["in cell 1 one or more of the contact's atoms have at least four O neighbours, as in their oxide, which the mixed layer's thickness can miss; the barrier is that of this reacted interface", "in cell 1 the two interfaces together hold much more O than the semiconductor's formula gives, as the search could add and remove atoms; a real contact with less O to draw on could have another barrier", "at electron barriers under 0.27 eV the Fermi level is inside r²SCAN's own conduction band, whose electrons may hold the barrier up", "in its cell the two crystals have mixed, so the interface isn't abrupt: the barrier there is that of the mixed layer found, and not of the contact's own crystal and face, and the interface energy includes the heat of that reaction, as far as this thin cell and short search let it go", "the search could add or remove atoms at the chemical potentials given, as if from a reservoir, and the interface energy includes what that gained; had the two crystals been their only source, with pure elements left over, the same cells would give −4.81 J/m², or less if those elements reacted in turn"]}, "run_times": ["structure search with the learned potential PET-MAD (113 atoms): 625 s on 16 vCPUs (AMD EPYC).", "r²SCAN relaxation in our DFT code (113 atoms): 199 s on 16 vCPUs (Intel Xeon).", "r²SCAN single point in our DFT code (113 atoms): 675 s on 16 vCPUs (Intel Xeon)."]}